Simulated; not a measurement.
{"formula": "AcGaSe2", "space_group": "P2_1/m", "property": "relaxed structure and formation energy", "method": {"name": "r²SCAN+rVV10", "program": "dft", "known_error": "On compounds with a large volume per atom in our tests, it missed measured formation enthalpies by 0.06 eV per atom and volumes by 1.7% on average."}, "notes": ["A learned potential took the relaxation's first steps, and DFT finished it. No distortion of lower symmetry was looked for, except any that an order of spins or orbitals brings, so the crystal may be unstable against one.", "The values with spin–orbit coupling rest on a further run, with no atom moved. All the others leave it out.", "The hull is built from a list of measured and predicted phases of these elements, in the same method. Most of those were relaxed by a learned potential and then loosely by DFT, which in a few left the potential's cell as it was.", "A label such as Se1 counts that element's sites, in the structure's order.", "The formation energy is relative to α-Ga, fcc Ac and trigonal Se.", "Our list of phases has no other structure of this formula, so none was compared.", "Actinium has no stable isotope, so this crystal is radioactive.", "The gap in r²SCAN+rVV10 is typically 20 to 30% too narrow, by our tests."], "values": {"formation_energy_eV_per_atom": -1.602, "energy_above_hull_meV_per_atom": 57, "cohesive_energy_eV_per_atom": 4.67, "band_gap_eV": 2.04, "gap_is_direct": false, "least_direct_gap_eV": 2.26, "density_g_per_cm3": 7.07, "volume_Å3_per_atom": 26.68, "magnetic_order": "none", "formation_energy_with_spin_orbit_eV_per_atom": -1.598, "band_gap_with_spin_orbit_eV": 2.05, "least_direct_gap_with_spin_orbit_eV": 2.23, "dimensions_of_bonding": 3, "is_polar": false, "nearest_neighbours_Å": {"Ga–Se": 2.47, "Ac–Se": 3.17}, "neighbours": {"Ga": "5 Se (1 at 2.47, 2 at 2.98 and 2 at 3.12 Å) and 2 Ac at 3.36 Å", "Ac": "7 Se at 3.17 to 3.25 Å and 2 Ga at 3.36 Å", "Se1": "3 Ga (1 at 2.47 and 2 at 3.12 Å) and 3 Ac (2 at 3.18 and 1 at 3.25 Å)", "Se2": "2 Ga at 2.98 Å and 4 Ac (2 at 3.17, 1 at 3.18 and 1 at 3.20 Å)"}, "shortest_distances_of_other_pairs_Å": {"Ga–Ga": 3.95}, "lowest_mixture_of_other_formulas": [{"formula": "Ac2Se3", "space_group": "Pnma", "share_of_atoms": 0.625, "formation_energy_eV_per_atom": -2.384, "structure_is_by_analogy": true}, {"formula": "GaSe", "space_group": "R3m", "share_of_atoms": 0.25, "formation_energy_eV_per_atom": -0.676, "structure_is_from": "the Materials Project"}, {"formula": "Ga", "share_of_atoms": 0.125}], "energy_above_that_mixture_meV_per_atom": 57}, "structure": {"cell": {"a": 6.065, "b": 4.473, "c": 8.381, "beta": 110.16}, "sites": [["Ga", "2e", 0.2091, 0.25, 0.1852], ["Ac", "2e", 0.3507, 0.25, 0.7053], ["Se", "2e", 0.7752, 0.25, 0.0696], ["Se", "2e", 0.7923, 0.25, 0.5797]], "relaxed_in": "r²SCAN+rVV10", "before_relaxation": {"source": "a calculated one from the Alexandria database", "space_group": "P2_1/m", "cell": {"a": 6.099, "b": 4.544, "c": 8.416, "beta": 110.02}, "sites": [["Ga", "2e", 0.2111, 0.25, 0.1814], ["Ac", "2e", 0.3469, 0.25, 0.7033], ["Se", "2e", 0.7694, 0.25, 0.0696], ["Se", "2e", 0.7888, 0.25, 0.5771]]}}, "notes_on_the_results": {"notes": ["Through its 5 Se, Ga shares edges with 4 Ga and 6 Ac, and corners with 5 Ac. Through its 7 Se, Ac shares edges with 6 Ga and 8 Ac, and corners with 5 Ga and 2 Ac.", "No moments survive from a start with parallel spins.", "The band gap is indirect, from a point near k = (0.49, 0.46, −0.48) to a point near k = (0.31, 0, −0.04). The least direct gap lies at a point near k = (0.27, 0, −0.52). Here k is in the reciprocal axes of the conventional cell."]}, "run_times": {"relaxation_and_ground_state": ["The learned potential PET-MAD, first guess at the structure, which DFT may not use (8 atoms): 9 s on 4 vCPUs (Intel Xeon).", "r²SCAN+rVV10 single point, 3 runs (8 atoms): from 14 s (36 k-points) to 55 s (50 k-points, spin-polarised) on 4 vCPUs (Intel Xeon), summing to 99 s.", "r²SCAN+rVV10 relaxation (8 atoms, 50 k-points, 11 steps): 3.4 min on 4 vCPUs (Intel Xeon).", "r²SCAN+rVV10 single point with band energies, 2 runs (8 atoms, 50 k-points): 9 s (bands at 95 k-points) and 10 s (bands at 110 k-points) on 16 vCPUs (Intel Xeon).", "r²SCAN+rVV10 single point with band energies, 2 runs (8 atoms, 50 k-points): 19 s (bands at 57 k-points) and 24 s (bands at 20 k-points) on 4 vCPUs.", "r²SCAN+rVV10+SOC single point with band energies (8 atoms, 36 k-points, bands at 16 k-points): 42 s on 16 vCPUs (Intel Xeon).", "Together these used 40 vCPU-minutes."]}}